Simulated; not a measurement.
{"material": "amorphous Hf₄₄Al₂₉Si₁₇Zr₁₀ oxynitride with 19% N", "family": "amorphous high-κ oxides", "design": {"base": "Hf", "second": "Al", "second_percent": 29, "third": "Si", "third_percent": 17, "fourth": "Zr", "fourth_percent": 10, "nitrogen": 19}, "nominal_atomic_percent": {"Al": 10.76, "Hf": 16.33, "N": 11.95, "O": 50.93, "Si": 6.31, "Zr": 3.71}, "method": "One cell of this glass, which learned potentials quenched from the melt and DFT then relaxed. One cell's values scatter about the glass's. Springs kept the hot anions from pairing. So fast a quench leaves more disorder than a real glass has, and the composition may really crystallise or unmix. VASP then calculated the cells in r²SCAN+rVV10 at one k-point, without spin. A cell counts as relaxed if no force is over 0.15 eV/Å. A learned potential proposes how the ions follow a strain or a field, and directions in which it slides are pinned. That can leave one cell's modulus a fifth too high. The moduli are Voigt's averages, an upper bound. Neighbours are counted within 1.32 times the cation's usual distance to its three nearest anions, and their means are over the cations. The mean bond length averages each kind of bond's median. The formation energy is from the elements' crystals and molecules, whose runs had their own cutoff and k-meshes, with no correction. The electrons' responses are plain r²SCAN's. The spectrum is of independent electrons on a finer mesh, with the empty bands raised by HSE06's shift. Tauc's line is fitted where α is 30,000 to 200,000 per cm, and no gap is given where it ends well below the cells' lowest transitions. The index is at 633 nm, from ε∞ in a finite field, with that spectrum's dispersion.", "check_against_measurements": {"summary": "Against measurements on dense films and bulk glasses of oxides and oxynitrides, this method's mean error, and its root-mean-square error in a change, were: density 1% low and 5% (45 cases); Young's modulus 18% low and 21% (29 cases); index 1% high and 3% (34 cases); dielectric constant κ 3% low and 37% (76 cases); Tauc gap 13% low and 23% (31 cases, and 1 with no value). Over amorphous materials of all sorts, they were 1% high and 2% for 50 bond lengths, and 1% high and 13% for 53 coordination numbers. No formation energy or thermal conductivity was compared.", "properties": {"density": {"bar": "met", "least_change_taken_as_resolved": "12%"}, "Young's modulus": {"bar": "missed, with an error in a change of 21% (23% among films), against a bar of 11% and 64% for predicting no change", "least_change_taken_as_resolved": "26%"}, "refractive index": {"bar": "missed, with an error in a change of 4.1% among films, against a bar of 3.5% and 19% for predicting no change", "least_change_taken_as_resolved": "7%"}, "dielectric constant κ": {"bar": "missed, with an error in a change of 37% (45% among films), against a bar of 15% and 90% for predicting no change", "least_change_taken_as_resolved": "57%"}, "Tauc gap": {"bar": "missed, with an error in a change of 23%, against a bar of 9% and 39% for predicting no change", "least_change_taken_as_resolved": "26%"}, "mean bond length": {"bar": "missed, with an error in a change of 2.7% among films, against a bar of 2% and 22% for predicting no change", "least_change_taken_as_resolved": "4%"}, "mean coordination number": {"bar": "missed, with an error in a change of 13% (15% among films), against a bar of 10% and 69% for predicting no change", "least_change_taken_as_resolved": "17%"}}}, "atoms_in_the_cell": {"Al": 12, "Hf": 16, "N": 12, "O": 52, "Si": 6, "Zr": 4}, "density_g_per_cm3": 6.182, "youngs_modulus_gpa": 134.919, "mean_coordination": 5.211, "mean_bond_length_angstrom": 1.982, "formation_energy_ev_per_atom": -3.032, "static_dielectric_constant": 13.235, "refractive_index": 1.994, "tauc_gap_ev": 4.233, "bulk_modulus_gpa": 118.597, "shear_modulus_gpa": 51.48, "electronic_dielectric_constant": 3.846, "hse06_gap_between_levels_at_gamma_ev": 4.438, "failures": [], "structure_from_the_learned_potential": {"cubic_cell_side_angstrom": 10.825, "positions_angstrom": {"Al": [[10.336, 1.284, 1.659], [6.031, 6.149, 9.181], [3.896, 7.508, 8.156], [4.798, 7.338, 3.312], [1.187, 9.693, 0.628], [3.63, 5.086, 5.753], [3.038, 2.295, 6.625], [7.019, 10.492, 4.927], [1.278, 3.369, 0.138], [6.905, 8.281, 6.814], [6.938, 5.317, 6.175], [1.024, 8.317, 8.845]], "Hf": [[2.47, 8.006, 5.394], [4.617, 9.233, 0.458], [4.098, 10.727, 4.118], [1.714, 4.975, 8.229], [7.523, 10.637, 10.193], [3.016, 1.297, 1.379], [9.431, 4.524, 7.855], [6.646, 1.105, 1.947], [2.895, 6.604, 0.308], [1.433, 10.427, 7.008], [10.609, 6.581, 2.771], [1.16, 0.809, 3.979], [6.387, 3.058, 8.776], [2.921, 4.645, 2.935], [5.772, 2.88, 4.56], [8.652, 2.973, 10.705]], "N": [[7.631, 4.434, 0.874], [5.979, 0.727, 3.884], [1.071, 0.329, 1.783], [9.293, 6.71, 1.166], [2.068, 10.133, 5.003], [0.9, 8.468, 6.988], [1.225, 10.127, 9.48], [2.924, 0.886, 7.899], [6.789, 1.991, 10.55], [8.707, 8.869, 6.774], [10.456, 0.561, 7.064], [0.434, 3.315, 8.183]], "O": [[2.168, 3.209, 1.679], [7.386, 9.151, 3.92], [6.942, 4.933, 7.952], [9.358, 4.934, 9.883], [5.347, 4.506, 9.836], [4.381, 7.673, 1.664], [3.615, 6.307, 4.183], [10.188, 1.694, 3.414], [3.16, 3.938, 7.271], [8.104, 0.126, 8.367], [6.361, 10.138, 1.077], [5.76, 9.802, 9.425], [6.823, 7.067, 5.496], [10.581, 7.674, 9.8], [2.284, 7.034, 9.047], [9.095, 7.225, 4.112], [8.244, 0.57, 5.713], [3.936, 10.394, 2.129], [5.588, 1.694, 7.709], [10.536, 2.76, 0.66], [8.416, 2.888, 8.67], [0.147, 5.908, 7.443], [4.25, 8.703, 4.374], [2.543, 8.607, 0.409], [2.882, 1.478, 3.442], [6.038, 9.81, 6.322], [4.272, 1.676, 5.529], [2.568, 4.074, 4.767], [5.295, 4.6, 5.794], [3.539, 9.081, 7.393], [4.904, 3.93, 3.146], [7.348, 6.695, 10.14], [3.637, 0.118, 10.46], [8.695, 0.992, 1.036], [6.469, 6.818, 3.059], [4.558, 7.211, 9.894], [8.739, 5.794, 6.435], [10.12, 4.748, 3.343], [7.428, 2.695, 3.019], [3.157, 6.49, 6.766], [9.826, 3.148, 6.079], [0.035, 8.623, 1.435], [4.921, 2.063, 1.454], [1.662, 6.081, 2.008], [1.392, 1.918, 5.896], [8.753, 9.247, 10.74], [5.738, 7.315, 7.787], [4.054, 5.21, 1.21], [2.057, 1.917, 10.332], [7.459, 3.817, 5.276], [1.841, 4.86, 10.252], [0.802, 7.284, 4.545]], "Si": [[0.066, 2.222, 6.924], [8.367, 5.771, 0.145], [9.782, 8.082, 0.308], [7.497, 7.564, 4.031], [8.912, 10.608, 6.993], [2.372, 0.556, 9.469]], "Zr": [[9.078, 3.313, 4.14], [4.906, 10.666, 7.824], [5.646, 3.975, 1.033], [10.068, 7.388, 6.132]]}}, "structure_relaxed_by_dft": {"cubic_cell_side_angstrom": 10.818, "positions_angstrom": {"Al": [[10.322, 1.279, 1.65], [6.022, 6.15, 9.175], [3.89, 7.512, 8.158], [4.793, 7.318, 3.319], [1.188, 9.677, 0.625], [3.626, 5.077, 5.763], [3.031, 2.306, 6.607], [7.013, 10.49, 4.921], [1.281, 3.368, 0.147], [6.891, 8.28, 6.812], [6.934, 5.319, 6.159], [1.017, 8.312, 8.837]], "Hf": [[2.475, 7.996, 5.39], [4.614, 9.218, 0.465], [4.095, 10.712, 4.118], [1.715, 4.991, 8.228], [7.509, 10.623, 10.188], [3.028, 1.3, 1.376], [9.414, 4.54, 7.841], [6.646, 1.097, 1.949], [2.883, 6.593, 0.324], [1.441, 10.429, 6.989], [10.614, 6.598, 2.764], [1.151, 0.801, 3.957], [6.389, 3.069, 8.755], [2.925, 4.628, 2.94], [5.776, 2.868, 4.568], [8.651, 2.966, 10.684]], "N": [[7.631, 4.424, 0.87], [5.975, 0.737, 3.882], [1.066, 0.322, 1.782], [9.271, 6.713, 1.177], [2.053, 10.112, 4.982], [0.91, 8.465, 6.978], [1.23, 10.12, 9.49], [2.928, 0.903, 7.898], [6.774, 2.003, 10.542], [8.692, 8.869, 6.773], [10.44, 0.557, 7.073], [0.436, 3.326, 8.171]], "O": [[2.157, 3.199, 1.692], [7.368, 9.15, 3.905], [6.964, 4.952, 7.941], [9.349, 4.935, 9.875], [5.35, 4.511, 9.821], [4.384, 7.654, 1.67], [3.612, 6.288, 4.196], [10.173, 1.7, 3.398], [3.161, 3.939, 7.278], [8.066, 0.137, 8.355], [6.359, 10.124, 1.073], [5.75, 9.784, 9.418], [6.819, 7.068, 5.49], [10.588, 7.668, 9.815], [2.283, 7.04, 9.049], [9.096, 7.242, 4.101], [8.245, 0.574, 5.698], [3.944, 10.384, 2.128], [5.6, 1.703, 7.681], [10.533, 2.748, 0.652], [8.413, 2.896, 8.647], [0.136, 5.927, 7.468], [4.25, 8.686, 4.376], [2.549, 8.6, 0.43], [2.879, 1.462, 3.438], [6.032, 9.812, 6.313], [4.263, 1.656, 5.528], [2.571, 4.047, 4.782], [5.293, 4.598, 5.799], [3.535, 9.085, 7.385], [4.897, 3.911, 3.152], [7.343, 6.698, 10.134], [3.631, 0.107, 10.454], [8.679, 0.993, 1.026], [6.466, 6.791, 3.062], [4.555, 7.194, 9.887], [8.743, 5.788, 6.394], [10.119, 4.759, 3.315], [7.406, 2.701, 3.02], [3.142, 6.479, 6.777], [9.83, 3.15, 6.06], [0.047, 8.598, 1.462], [4.916, 2.054, 1.451], [1.667, 6.074, 2.017], [1.389, 1.884, 5.902], [8.779, 9.268, 10.741], [5.723, 7.312, 7.775], [4.048, 5.194, 1.208], [2.079, 1.929, 10.333], [7.459, 3.815, 5.277], [1.837, 4.858, 10.252], [0.804, 7.285, 4.544]], "Si": [[0.058, 2.222, 6.923], [8.358, 5.769, 0.149], [9.775, 8.078, 0.325], [7.495, 7.561, 4.02], [8.895, 10.606, 6.993], [2.369, 0.564, 9.461]], "Zr": [[9.076, 3.323, 4.128], [4.905, 10.674, 7.822], [5.649, 3.964, 1.035], [10.073, 7.388, 6.125]]}}, "run_times": ["melt and quench on the learned potential PET-MAD-S 1.6 (with VASP's single points, to correct its pressure), 6 runs (97 to 102 atoms): 3,400 to 7,755 s each on 4 vCPUs (AMD EPYC, Intel Xeon).", "r²SCAN+rVV10 relaxation in VASP, 6 runs (97 to 102 atoms): 273 to 464 s each on 16 vCPUs (AMD EPYC, Intel Xeon).", "r²SCAN response to a field in VASP, 4 runs (97 to 102 atoms): 967 to 1,720 s each on 16 vCPUs (AMD EPYC, Intel Xeon).", "r²SCAN+rVV10 force constants in VASP, 4 runs (97 to 102 atoms): 440 to 806 s each on 16 vCPUs (AMD EPYC, Intel Xeon).", "r²SCAN+rVV10 elastic constants in VASP, 6 runs (97 to 102 atoms): 675 to 4,859 s each on 16 vCPUs (AMD EPYC, Intel Xeon).", "HSE06 levels in VASP, 4 runs (97 to 102 atoms): 112 to 152 s each on 16 vCPUs (Intel Xeon).", "r²SCAN optical spectrum in VASP, 4 runs (97 to 102 atoms): 450 to 1,408 s each on 16 vCPUs (AMD EPYC, Intel Xeon)."]}